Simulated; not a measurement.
{"formula": "Sc2PtAuGa4", "space_group": "Amm2", "property": "electric field gradients and quadrupole couplings", "method": {"name": "r²SCAN", "program": "dft", "known_error": "These runs use's own PAW data, which differ from the ground state's."}, "notes": ["The gradients are for atoms at rest. Vzz is the tensor's principal value of largest size. A coupling is the size of eQVzz/h, for the isotope's tabulated quadrupole moment Q (Stone, IAEA, INDC(NDS)-0833, 2021). A site's number counts its element's sites in the structure's order.", "Spin–orbit coupling is left out, which can move the gradients at and beside Pt and Au. In our tests it moved some heavy elements' by next to nothing, and Bi's in Bi₂Se₃ by over half.", "We haven't compared a gradient at Pt with measurement, so the known error doesn't cover it."], "caution": "Some of these results are doubtful; see the notes after them.", "structure": {"cell": {"a": 6.521, "b": 4.271, "c": 9.849}, "sites": [["Sc", "2a", 0, 0, 0], ["Sc", "2b", 0.5, 0, 0.1684], ["Pt", "2a", 0, 0, 0.2868], ["Au", "2b", 0.5, 0, 0.8795], ["Ga", "4c", 0.1979, 0, 0.7077], ["Ga", "4c", 0.2944, 0, 0.4581]], "relaxed_in": "r²SCAN", "starting_structure": "a calculated one from the Open Quantum Materials Database"}, "values": {"sites": {"Sc1": {"Vzz_1e21_V_per_m2": 2.62, "asymmetry": 0.86, "isotope": "45Sc", "quadrupole_coupling_size_MHz": 13.9, "highest_NQR_line_MHz": 2.75}, "Sc2": {"Vzz_1e21_V_per_m2": -1.34, "asymmetry": 0.93, "isotope": "45Sc", "quadrupole_coupling_size_MHz": 7.1, "highest_NQR_line_MHz": 1.38}, "Pt": {"Vzz_1e21_V_per_m2": 11.7, "asymmetry": 0.09}, "Au": {"Vzz_1e21_V_per_m2": 11.7, "asymmetry": 0.37, "Vzz_axis": "along a", "isotope": "197Au", "quadrupole_coupling_size_MHz": 154, "highest_NQR_line_MHz": 78.9}, "Ga1": {"Vzz_1e21_V_per_m2": 4.24, "asymmetry": 0.46, "isotope": "69Ga", "quadrupole_coupling_size_MHz": 17.5, "highest_NQR_line_MHz": 9.07}, "Ga2": {"Vzz_1e21_V_per_m2": 1.48, "asymmetry": 0.94, "isotope": "69Ga", "quadrupole_coupling_size_MHz": 6.14, "highest_NQR_line_MHz": 3.5}}}, "ground_state": {"method": "r²SCAN", "program": "dft", "energy_above_hull_meV_per_atom": 0, "magnetic_order": "none"}, "notes_on_the_results": {"notes": ["By Löwdin's projections in the DFT code, Au's d orbitals hold 9.49 electrons, and dxy + dx²−y² − (dxz + dyz)/2 − dz² is +0.01, with z along the axis of Vzz. These counts move charge from anions to cations, so they compare only between sites with like neighbours, and to about 0.03 electron. A positive imbalance makes Vzz more positive, but uneven p orbitals, which aren't counted, often outweigh it.", "The gradient at Pt is what is left of large parts that cancel.", "The gradient at Au is less sure than the known error says. Those of linear gold(I) were 11 to 38% too small, and those of square-planar gold(III) up to 1.9 mm/s off, most of all where the measured one is near zero.", "At Sc1, Sc2, Pt, Ga1 and Ga2, a coarser mesh of k-points may change the gradient by up to a quarter, or by 0.04 × 10²¹ V/m² where it is small.", "Where the asymmetry is near 1, Vzz's sign and axis say little."]}, "run_times": {"this_property": ["r²SCAN single point with electric field gradients (8 atoms, 3,000 k-points): 5.8 min on 4 vCPUs (Intel Xeon).", "r²SCAN single point with electric field gradients on a coarser k-mesh as a check (8 atoms, 1,350 k-points): 37 s on 4 vCPUs (Intel Xeon).", "r²SCAN single point (8 atoms, 600 k-points): 50 s on 4 vCPUs (AMD EPYC).", "Together these used 29 vCPU-minutes."]}}